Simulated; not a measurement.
{"formula": "CdSe", "space_group": "P6_3mc", "property": "surface energy and band edges", "of": {"face": "(1 0 -1 0)", "termination": "CdSe, with CdSe at 1.25 Å beneath it as cut"}, "method": {"name": "r²SCAN+rVV10 on a slab, with HSE06 for the band edges that are marked so", "program": "dft", "known_error": "In our tests on ten faces, ionisation energies were on average 0.4 eV off in HSE06 and 0.8 in r²SCAN, and up to 1.1 and 1.7 too low (MgO), and seven faces' affinities 0.3 and 0.4 eV off on average, and up to 0.9 and 1.2; the surface energy is untested."}, "notes": ["The cut breaks 6.6 Cd–Se (2.64 Å) bonds per nm², for the two new faces together.", "The slab is bare and stoichiometric. A learned potential (PET-OMat) chose its cut and starting positions, from which r²SCAN+rVV10 relaxed it, with its middle held. A reconstruction may have been missed."], "caution": "The crystal's structure or ground state is in some doubt; see the notes after the results.", "values": {"surface_energy_J_per_m2": 0.43, "ionisation_energy_eV": 6.03, "electron_affinity_eV": 4.94, "ionisation_energy_hse06_eV": 6.32, "electron_affinity_hse06_eV": 4.74, "gap_at_face_eV": 1.09, "tensile_surface_stress_averaged_over_directions_N_per_m": 0.2, "outer_atoms_move_out_from_slab_middle_A": {"Cd": -0.64, "Se": 0.22}}, "measured": ["The measured ionisation energy is 6.6 eV, from the photoemission threshold (quoted by Magnusson and Flodstrom, Physical Review B, 1987).", "A measured value depends on the face, and on how clean and flat the surface was.", "Measured on CdSe (hexagonal, P63mc): electron affinity 4.95 eV.", "Measured on CdSe (wurtzite, P63mc): electron affinity 4.95 eV (300 K).", "Measured on CdSe (P63mc): ionisation energy 6.62 eV (photoemission)."], "structure": {"cell": {"a": 4.317, "c": 7.041}, "sites": [["Cd", "2b", "1/3", "2/3", 0], ["Se", "2b", "1/3", "2/3", 0.3759]], "relaxed_in": "r²SCAN+rVV10", "starting_structure": "a measured one from the Crystallography Open Database", "slab": {"atoms": 24, "thickness_A": 22.4, "surface_cell": {"a": 4.32, "b": 7.04, "gamma": 90.0}}}, "ground_state": {"method": "r²SCAN+rVV10", "program": "dft", "energy_above_hull_meV_per_atom": 0, "magnetic_order": "none"}, "notes_on_the_results": {"notes": ["The remaining notes are on the crystal's structure and ground state.", "At its size, the gap in r²SCAN+rVV10 is typically 20 to 40% too narrow, by our tests, and can be under half the real one."]}, "run_times": {"this_property": ["The learned potential PET-OMat, first guess at the structure, which DFT may not use (4 atoms): 8 s on 4 vCPUs (AMD EPYC).", "The learned potential PET-OMat, screening and relaxations of candidate slabs, 3 runs (at most 128 atoms): from 22 s (1 face) to 95 s (12 faces) on 16 vCPUs (Intel Xeon), summing to 2.5 min.", "r²SCAN+rVV10 relaxation in a fixed cell, 6 runs (cell with vacuum): from 69 s (16 atoms, 12 k-points, 4 steps) to 8.2 min (48 atoms, 6 k-points, 4 steps) on 16 vCPUs (AMD EPYC), summing to 21 min.", "r²SCAN+rVV10 single point, 9 runs: from 7 s (4 atoms, 108 k-points) to 2.3 min (32 atoms, 4 k-points, cell with vacuum) on 4 vCPUs (AMD EPYC), summing to 8.9 min.", "r²SCAN+rVV10 single point, 3 runs (cell with vacuum): from 84 s (32 atoms, 6 k-points) to 3.2 min (48 atoms, 6 k-points) on 16 vCPUs (AMD EPYC), summing to 6.1 min.", "r²SCAN+rVV10 single point with band energies, 3 runs (cell with vacuum): from 56 s (24 atoms, 15 k-points, bands at 26 k-points) to 11 min (48 atoms, 6 k-points, bands at 14 k-points) on 16 vCPUs (AMD EPYC), summing to 14 min.", "r²SCAN+rVV10 single point with band energies, 2 runs (4 atoms, bands at 1 k-point): 4 s (75 k-points) and 6 s (196 k-points) on 4 vCPUs (AMD EPYC).", "HSE06 single point, 3 runs: from 15 s (4 atoms, 196 k-points) to 9.6 min (28 atoms, 4 k-points, cell with vacuum) on 16 vCPUs, summing to 12 min.", "HSE06 single point, unfinished (32 atoms, 4 k-points, cell with vacuum): 5.0 h on 16 vCPUs (AMD EPYC).", "Together these used 95 vCPU-hours.", "These runs were for 3 cuts of its faces together."]}}